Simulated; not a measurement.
{"formula": "Mn4Pd15Bi", "space_group": "P4/mmm", "property": "magnetocrystalline anisotropy and orbital moments", "method": {"name": "r²SCAN with spin–orbit coupling, in the projected form, by second variation, summed by tetrahedra", "program": "dft", "known_error": "On 20 ferromagnetic metals in our tests, given their measured structures and orders, it had the measured easy direction for 16 and the anisotropy constant within a factor of two for 10, but another order can reverse its sign. r²SCAN has no unique form for spins that can tilt. On 60 random magnets with small cells, in the DFT code but with smearing, older PAW data and coarser k-meshes, the spin–orbit part in its multicollinear form, which we trust less, differed from the projected form's by a median of 21%, and had the other sign for 6. In the projected form, second variation came within 10% of self-consistent runs for 56 of the 58 of those that had both."}, "notes": ["With so heavy an element, second variation can be a third off a self-consistent result.", "The anisotropy is for 0 K, and includes the dipolar energy. We haven't tested the orbital moments against measurements.", "The remaining notes are on the crystal's structure and ground state.", "r²SCAN can give a metal moments that are too large, or that the real one lacks, and can choose the wrong order."], "values": {"anisotropy_constant_MJ_per_m3": 0.2, "anisotropy_energy_meV_per_magnetic_atom": 0.094, "easy_axis": "c", "direction_is_clear_of_the_k_point_error": true, "orbital_moments_μB": {"spins along c": {"Mn1": 0.013, "Mn2": 0.014, "Pd3": 0.012, "Pd4": 0.014, "Pd5": 0.012, "Pd6": 0.016}, "spins along a": {"Mn1": 0.016, "Mn2": 0.015, "Pd3": 0.015, "Pd4": 0.015, "Pd5": 0.007, "Pd6": 0.014}}}, "structure": {"cell": {"a": 3.957, "c": 19.564}, "sites": [["Mn", "2g", 0, 0, 0.208], ["Mn", "2g", 0, 0, 0.4017], ["Pd", "1c", 0.5, 0.5, 0], ["Pd", "2e", 0, 0.5, 0.5], ["Pd", "2h", 0.5, 0.5, 0.2066], ["Pd", "2h", 0.5, 0.5, 0.4029], ["Pd", "4i", 0, 0.5, 0.1088], ["Pd", "4i", 0, 0.5, 0.305], ["Bi", "1a", 0, 0, 0]], "relaxed_in": "r²SCAN", "starting_structure": "a calculated one from the Alexandria database"}, "ground_state": {"method": "r²SCAN", "program": "dft", "energy_above_hull_meV_per_atom": 6, "magnetic_order": "antiferromagnetic"}, "notes_on_the_results": {"notes": ["In the calculated order, spins are parallel out to 3.79 Å, and opposed in all of the Mn2–Mn2 pairs at 3.85 Å and in none of the Mn1–Mn1 pairs at 3.96 Å. An element's sites are numbered as they come in the structure. The real crystal's pattern can be another.", "Spin–orbit coupling is added to the collinear state by second variation. In r²SCAN the spin moments within atomic spheres are Mn1 ±4.20, Mn2 ±4.18, Pd3 ±0.18, Pd4 ±0.19, Pd5 ±0.10, Pd6 ±0.22 μB.", "The easy axis is c. Spins at right angles to it, along a, cost 0.094 meV per magnetic atom more, so K = 0.196 MJ/m³, to within about 0.037 from the k-points and how they are summed.", "In meV per magnetic atom, the energy along a less that along c is made of +0.185 from spin–orbit coupling in second variation with smearing, +0.035 from removing the smearing and −0.126 from the dipolar fields between the atoms (without a sample's shape). Half the change in each element's spin–orbit energy is Mn +0.003, Pd +0.119, Bi +0.067. That splits what two elements cause together equally between them, and would add up to the first part if second order were exact.", "Orbital moments are means over a site's atoms, projected on orthogonalised (Löwdin) atomic orbitals, in second variation, and positive where parallel to the atom's spin.", "The dipolar part is summed over the spin density of the run without spin–orbit coupling. It leaves out each atom's field on itself, taking an atom to be all the points that lie nearest to it.", "In its projected form, r²SCAN sees the spin density only along the direction that is being tested, so a tilt of the spins away from that direction has no exchange field.", "The finest k-mesh has 1,296 points. The directions' energies are summed on it by tetrahedra, which have no smearing but converge more slowly with the k-mesh. The density, the spin and orbital moments and the elements' shares have a Gaussian smearing of 0.1 eV. The PAW data and the cutoff, of 528 eV, are the defaults of the DFT code."]}, "run_times": {"this_property": ["r²SCAN single point (20 atoms, 162 k-points, spin-polarised): 54 s on 8 vCPUs (Intel Xeon).", "NumPy and SciPy, dipolar sum over the spin density: 12 s on 8 vCPUs (Intel Xeon).", "r²SCAN single point with force-theorem magnetic anisotropy, continued from the converged state, 2 runs (20 atoms, 162 k-points, spin-polarised): 2.0 min and 9.3 min (1,296-point k-mesh for the non-self-consistent bands) on 8 vCPUs (Intel Xeon).", "Together these used 99 vCPU-minutes."]}}